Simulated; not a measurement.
{"formula": "AgScTe2", "space_group": "R3m", "property": "band gap", "method": {"name": "HSE06, without phonons or spin–orbit coupling, but for the values that name the coupling", "program": "dft", "known_error": "In our tests on 80 compounds of Cu or Ag, HSE06 missed the measured gap by 0.35 eV on average, and was usually too narrow."}, "notes": ["The change that spin–orbit coupling makes to the gap is from HSE06 made self-consistent with it.", "Coordinates of k are in the reciprocal axes of the conventional cell."], "caution": "The crystal's structure or ground state is in some doubt; see the notes after the results.", "structure": {"cell": {"a": 4.229, "c": 22.278}, "sites": [["Ag", "3a", 0, 0, 0], ["Sc", "3a", 0, 0, 0.1425], ["Te", "3a", 0, 0, 0.3983], ["Te", "3a", 0, 0, 0.879]], "relaxed_in": "r²SCAN+rVV10", "starting_structure": "a calculated one from the Open Quantum Materials Database"}, "values": {"band_gap_eV": 0.93, "gap_type": "indirect", "valence_top_at": "Γ", "conduction_bottom_at": "zone-boundary point k = (0, 0.5, 1)", "least_direct_gap_eV": 1.81, "least_direct_gap_at": "Γ", "band_gap_with_spin_orbit_eV": 0.62, "least_direct_gap_with_spin_orbit_eV": 1.49}, "ground_state": {"method": "r²SCAN+rVV10", "program": "dft", "energy_above_hull_meV_per_atom": 21, "band_gap_eV": 0.48, "band_gap_with_spin_orbit_eV": 0.2, "magnetic_order": "none"}, "notes_on_the_results": {"notes": ["The remaining notes are on the crystal's structure and ground state.", "Another structure of this formula, one built by analogy with a form of AgScSe₂, in space group P-3m1, lies 17 meV per atom below the crystal."]}, "run_times": {"this_property": ["HSE06 single point with band energies (4 atoms, 196 k-points, bands at 2 k-points): 31 s on 16 vCPUs (AMD EPYC).", "HSE06 single point (4 atoms, 196 k-points): 33 s on 16 vCPUs (AMD EPYC).", "HSE06 single point (4 atoms, 32 k-points): 8 s on 16 vCPUs (AMD EPYC).", "HSE06+SOC single point (4 atoms, 32 k-points): 25 s on 16 vCPUs (AMD EPYC).", "Together these used 26 vCPU-minutes."]}}